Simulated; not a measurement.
{"formula": "Rh2TaIn", "space_group": "Pmmm", "property": "optical response and colour of a metal", "method": {"name": "r²SCAN", "program": "dft", "known_error": "In our tests on 21 metals, its reflectance near 633 nm missed the measured one by 4 percentage points in the median, but by 19 to 28 in copper, TiN and AuAl₂, and in an earlier test by 38 in VN."}, "notes": ["The spectrum is that of independent particles, without local fields or spin–orbit coupling. The free electrons' damping isn't calculated, but taken as 0.1 eV. The transitions between bands are smeared by 0.1 eV, and their lifetimes, which would smooth peaks and dips, are left out.", "A reflectance is a flat surface's at normal incidence, and the colour is that of its mirror reflection in daylight. They and ε are means over polarisations. The film is free-standing and has that mean ε, and the sunlight is AM1.5G. The sphere is far smaller than the wavelength, and a value for a range is a mean over photon energy.", "The lowest plasmon is taken as the first energy at which ε₁ rises through zero with an ε₂ under 2, or under 5 if that zero is sharp. The strongest peak of energy loss can lie far higher. Over 8 eV ε₁ often grazes zero, so the plasmon can be many eV wide, and another zero could have counted. Its energy hasn't been tested against measurement."], "structure": {"cell": {"a": 2.948, "b": 3.617, "c": 6.068}, "sites": [["Rh", "2q", 0, 0, 0.2359], ["Ta", "1f", 0.5, 0.5, 0], ["In", "1h", 0.5, 0.5, 0.5]], "relaxed_in": "r²SCAN", "starting_structure": "a calculated one from the Alexandria database"}, "values": {"unscreened_plasma_energy_of_free_electrons_eV": 5.11, "least_unscreened_plasma_energy_over_polarisations_eV": 3.3, "polarisation_of_plasmon_and_onset": "along a", "lowest_plasmon_eV": 13.69, "interband_onset_eV": null, "reflectance_percent": {"450 nm": 46, "550 nm": 49, "633 nm": 48, "650 nm": 49}, "permittivity_at_633_nm": {"ε1": 4.9, "ε2": 19}, "interband_ε2": {"0.5 eV": 47, "0.75 eV": 21, "1 eV": 18, "1.25 eV": 15, "1.5 eV": 16, "2 eV": 18, "3 eV": 15, "5 eV": 14}, "colour_CIELAB": {"L*": 75, "a*": -2, "b*": 3, "C*": 3}, "sunlight_absorbed_by_an_opaque_piece_percent": 45, "daylight_through_a_10_nm_film_percent": 24, "width_of_hyperbolic_range_eV": 0.0, "absorption_of_a_small_sphere_in_water_um2_per_um3": {"400 to 700 nm": 13, "700 to 1350 nm": 6.8}, "mean_interband_ε2_from_800_to_2500_nm": 20}, "ground_state": {"method": "r²SCAN", "program": "dft", "energy_above_hull_meV_per_atom": 15, "magnetic_order": "none"}, "notes_on_the_results": {"notes": ["The free electrons' plasma energy is 5.11 eV (5.9 along a, 5.8 along b and 3.3 along c). The plasmon is given for light polarised along a, where the crystal conducts best. That polarisation's ε₁ first rises through zero at 1.49 eV, but with an ε₂ of 13 that is too damped to count as a plasmon. The lowest zero that is sharp, or has little loss, is the plasmon at 13.69 eV.", "Up to 8 eV, the mean ε₂ of the transitions between bands has a local peak of 20 at 1.8 eV. For light polarised along a, the ε₂ of the transitions between bands is already over 1 at 0.3 eV, the lowest energy that is looked at, so no onset is given. A clear window, in which it stays under 1 just above the plasmon, is looked for only where the plasmon lies under 5 eV.", "At 633 nm, by axis, ε is 6.5 + 17i along a, 4.9 + 14i along b and 3.2 + 26i along c. Depending on the polarisation, it reflects 46% along a, 43% along b and 56% along c, a contrast of 14 points by the unrounded values.", "The absorption of a small sphere of it in water has no strong, clear peak between 0.5 and 5 eV, but rises to 35 μm² per μm³ by 5 eV. The sphere's plasmon needs ε₁ near −3.5 and a small ε₂.", "From 0.71 eV to 1.52 eV, ε₁ is negative for one polarisation and positive for another, and that is the widest of several such stretches. But to count as hyperbolic it has to be larger in size than ε₂ in both, and no such range is 0.05 eV wide. Within that stretch it comes nearest at 1.31 eV, where ε is −5.8 + 13i along a, −7.5 + 12i along b and 14 + 23i along c."]}, "run_times": {"this_property": ["r²SCAN single point with independent-particle optics (4 atoms, 900 k-points, 450-point k-mesh for the optics, 68 bands, k·p interpolation between the k-points): 51 s on 4 vCPUs (Intel Xeon)."]}}